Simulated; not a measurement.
{"formula": "BaNiCuZn", "space_group": "R3m", "property": "Bader charges", "method": {"name": "r²SCAN, with Bader's analysis of the density", "program": "our DFT code", "known_error": "In our tests on over 100 crystals, our DFT code's and VASP's mean charges of an element differed by 0.01 e in the median, and by about 0.3 e at most, in perchlorates, where our DFT code's match a calculation with all the electrons."}, "notes": ["A Bader charge is not an oxidation state: in a salt it's usually smaller, and in an alloy it also counts how the atoms share the space.", "Our own script averages the atoms' charges, and gives any maximum of the density on a bond between two like atoms of a non-metal or metalloid to those atoms.", "Electrons between the atoms, as in an electride, count as an atom's unless the density has a maximum there."], "structure": {"cell": {"a": 4.245, "c": 16.437}, "sites": [["Ba", "3a", 0, 0, 0], ["Ni", "3a", 0, 0, 0.1835], ["Cu", "3a", 0, 0, 0.8153], ["Zn", "3a", 0, 0, 0.5044]], "relaxed_in": "r²SCAN", "starting_structure": "a calculated one from the Alexandria database"}, "values": {"mean_charges_e": {"Ba": 1.14, "Ni": -0.57, "Cu": -0.44, "Zn": -0.13}, "mean_basin_volumes_Å3": {"Ba": 29.7, "Ni": 18.7, "Cu": 18.4, "Zn": 18.7}}, "ground_state": {"method": "r²SCAN", "program": "our DFT code", "energy_above_hull_meV_per_atom": 10, "magnetic_order": "none"}, "run_times": {"this_property": ["Our DFT code, r²SCAN single point with Bader charges (4 atoms, 2,560 k-points): 37 s on 4 vCPUs (AMD EPYC)."]}}